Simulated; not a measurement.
{"formula": "Tl3Ge2Br7", "space_group": "I4/mmm", "property": "infrared spectrum", "method": {"name": "r²SCAN+rVV10, from the harmonic vibrations at Γ and the Born charges, with the response to a field in r²SCAN", "program": "dft", "known_error": "In our tests of r²SCAN on 200 measured infrared and Raman lines of 41 crystals, half of the frequencies were within 1.6% and nine in ten within 7%, soft ones worst, but no intensity was compared with a measurement."}, "notes": ["By symmetry, the optical modes are 4A1g + B1g + 5Eg, seen in Raman spectra alone; 5A2u + 6Eu, seen in infrared spectra alone; and B2u, seen in neither.", "The lines are at their harmonic, transverse frequencies, and a negative one is imaginary. Stability away from Γ wasn't calculated. Only some are described one by one, mostly the strongest. Intensities are areas, averaged over directions and for a mole of the formula as it's written. A relative one has the largest as 100, and is null where symmetry forbids the line. Brackets give the direction of the field that is absorbed. Only the main shares of the kinetic energy are given. A line with no motion named may still stretch bonds.", "The values leave out spin–orbit coupling.", "The remaining notes are on the crystal's structure and ground state.", "Without spin–orbit coupling, the gap in r²SCAN+rVV10 of a halide of Tl or Pb is typically about 10% too narrow."], "structure": {"cell": {"a": 5.398, "c": 26.957}, "sites": [["Tl", "2a", 0, 0, 0], ["Tl", "4e", 0, 0, 0.1792], ["Ge", "4e", 0, 0, 0.3967], ["Br", "2b", 0, 0, 0.5], ["Br", "4e", 0, 0, 0.2969], ["Br", "8g", 0, 0.5, 0.0979]], "relaxed_in": "r²SCAN+rVV10", "starting_structure": "a calculated one from the Alexandria database"}, "values": {"infrared_active_lines": 11, "strongest_line_cm-1": null, "as_calculated_for_the_unstable_structure": {"strongest_line_cm-1": 20, "its_intensity_km_per_mol": 1566, "total_intensity_km_per_mol": 4838, "highest_polar_longitudinal_frequency_cm-1": 177, "lines": [{"frequency_cm-1": -25, "symmetry": "Eu (⊥ c)", "relative_intensity": 31, "raman_active": false, "kinetic_energy": "Tl 71%, Br 28%"}, {"frequency_cm-1": -16, "symmetry": "Eu (⊥ c)", "relative_intensity": 5, "raman_active": false, "kinetic_energy": "Br 58%, Tl 30%"}, {"frequency_cm-1": 20, "symmetry": "Eu (⊥ c)", "relative_intensity": 100, "raman_active": false, "kinetic_energy": "Br 47%, Tl 42%", "motion": "stretches Ge–Br"}, {"frequency_cm-1": 25, "symmetry": "A2u (∥ c)", "relative_intensity": 7, "raman_active": false, "kinetic_energy": "Tl 73%, Br 25%"}, {"frequency_cm-1": 49, "symmetry": "A2u (∥ c)", "relative_intensity": 28, "raman_active": false, "kinetic_energy": "Tl 64%, Br 31%"}, {"frequency_cm-1": 53, "symmetry": "Eu (⊥ c)", "relative_intensity": 10, "raman_active": false, "kinetic_energy": "Br 97%"}, {"frequency_cm-1": 57, "symmetry": "Eu (⊥ c)", "relative_intensity": 76, "raman_active": false, "kinetic_energy": "Ge 58%, Br 36%", "motion": "stretches Ge–Br"}, {"frequency_cm-1": 73, "symmetry": "A2u (∥ c)", "relative_intensity": 46, "raman_active": false, "kinetic_energy": "Ge 62%, Br 27%", "motion": "stretches Ge–Br"}, {"frequency_cm-1": 80, "symmetry": "Eu (⊥ c)", "relative_intensity": 5, "raman_active": false, "kinetic_energy": "Br 92%"}, {"frequency_cm-1": 166, "symmetry": "A1g", "relative_intensity": null, "raman_active": true, "kinetic_energy": "Ge 59%, Br 40%", "motion": "stretches Ge–Br"}], "all_absorbing_lines_cm-1": [-25, -16, 20, 25, 49, 53, 57, 73, 80, 89, 154], "their_relative_intensities": [31, 5, 100, 7, 28, 10, 76, 46, 5, 0, 0]}}, "ground_state": {"method": "r²SCAN+rVV10", "program": "dft", "energy_above_hull_meV_per_atom": 53, "magnetic_order": "none"}, "notes_on_the_results": {"notes": ["No line or strength counts as a value, since the structure is unstable.", "The Born charges, as means over directions and each element's atoms, are 1.91 for Tl, 5.29 for Ge and −2.33 for Br.", "An imaginary frequency means that in r²SCAN+rVV10 the crystal would distort along that vibration. Moving the atoms along the vibration at 25i cm⁻¹ would lower the space group to Imm2 or Fmm2, or further, depending on how its components are combined."]}, "run_times": {"this_property": ["r²SCAN+rVV10 finite-difference Γ-point phonons with their ground state, 2 runs (12 atoms): 8.5 min (64 k-points) and 9.8 min (243 k-points) on 16 vCPUs (Intel Xeon).", "r²SCAN DFPT permittivity and Born charges with their ground state (12 atoms, 64 k-points, 1,344-point k-mesh for the field's response in a reduced basis): 14 min on 32 vCPUs (AMD EPYC).", "Together these used 13 vCPU-hours."]}}